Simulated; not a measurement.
{"defect": "a vacancy of N", "passivant": "H", "place": "5.9 Å into the Al₀.₂₅Ga₀.₇₅N from interface 2, the N face, (000-1), of Al₀.₂₅Ga₀.₇₅N under Si₃N₄", "stack": "Si₃N₄ on the polar faces of Al₀.₂₅Ga₀.₇₅N", "series": ["the passivants of one N vacancy (at N63, a vacancy of N) in a stack of Si₃N₄ on the polar faces of Al₀.₂₅Ga₀.₇₅N, by the passivant", "H at the N vacancy of Al₀.₂₅Ga₀.₇₅N in a stack of Si₃N₄ on the polar faces of Al₀.₂₅Ga₀.₇₅N, by its depth at interface 1, the metal face, (0001), of Al₀.₂₅Ga₀.₇₅N under Si₃N₄"], "model": "The clean cell has 292 atoms and is 11.5 × 11.5 Å in the plane. It repeats 12 Å of Al₀.₂₅Ga₀.₇₅N and 11 Å of amorphous Si₃N₄, with no vacuum. In the plane the Al₀.₂₅Ga₀.₇₅N has r²SCAN's lattice constant of GaN (a = 3.184 Å). About a quarter of each plane's cations are Al, at random, but its band edges are an ordered alloy's. The film is one small network of about 3.0 g/cm³, which stands in for the glass. 10% of its atoms are H, which its band edges and permittivity leave out. Interface 1 has ten Ga–N and three Al–N bonds to the film. Interface 2 has seven N–Si bonds to the film, with three threefold N atoms left unbonded to it. Both faces' bonding was chosen by counting electrons, to fill every bond and to offset the crystal's polarisation. In r²SCAN the highest filled level, which lies mostly on N in the film, is 0.5 eV over the channel's valence edge. The cell has one twofold N atom, five fourfold N atoms and one fivefold Si atom. The cell has the bonds of a model of Si₃N₄ on the polar faces of GaN. That is one of 48 networks that were annealed by switching bonds under a model of springs, with 21 H atoms on chosen sorts of site. The learned potential PET-MAD relaxed the lowest, and r²SCAN chose among eight for a low energy, a clean gap, a small field in the channel and a usual density. The cell was aged until 47 anneals and pushes with PET-MAD proposed nothing that r²SCAN put 0.01 eV lower. r²SCAN then relaxed its atoms and its period. A real interface has many local structures, and this is only one.", "method": "Plane-wave PAW DFT in our DFT code, with waves that fade out about a cutoff of 510 eV and end at 561, the one k-point (¼, ¼, ¼) and 0.01 eV of Gaussian smearing. The meta-GGA r²SCAN and the screened hybrid HSE06 each relaxed all the atoms, at a fixed lattice. The learned potential PET-MAD, which knows no charge, relaxed 86 starts of the bare defect and 40 with the passivant, and proposed their forms. Rough neutral single points, and then the relaxed states' orbitals, suggested which charges could be stable with the Fermi level between about 0.0 and 4.0 eV on HSE06's scale below. No charge past ±4 was tried, nor past ±2 in a cell that differs from the clean one only by an O atom or an added H. r²SCAN relaxed the likeliest forms, and any that were built by rule, with the charge +3, +2, +1, 0, −1, −2, −3 or −4 when bare and +2, +1, 0, −1 or −2 with the passivant. In each charge that the bare defect or the passivated one held, it also relaxed any new form among the lowest two that another learned potential found from those forms and 32 or more distortions. For the bare and the passivated defect that search had two rounds, whose starts and forms are counted together, repeats included. The second had more and other distortions, and handed up to twice as many forms to r²SCAN. HSE06 relaxed the lowest of them, and further starts. Each charge's lowest state was then solved again with a free spin and a search for lower electronic states. A charge counts only if it stays at the defect, and its periodic images are removed by this study's own solution of Komsa and Pasquarello's model for layered dielectrics. The single points are only of the charges that HSE06 holds. So small a cell can't show a shallow level. A layer's band edges are calculated apart, in the same functional on a k-mesh, and lined up by the potential at its inner atoms. They are the bulk material's, and lack a thin layer's confinement, though a monolayer's are those of the lone sheet. A crystal's have r²SCAN's shift from spin–orbit coupling, which nothing else has, and a glass's lie in the tails of its bands. No energy has vibrations or temperature.", "known_errors": "Against 10 measured activation energies of H₂'s reaction with dangling bonds and of the H's loss, with zero-point terms, HSE06 was 0.35 eV off on average (16% of their size). That missed our marks, but beat predicting no change between like cases. The others' mean misses were: HISS 0.36 eV (17%), r²SCAN 0.39 eV (18%). At the Si and Ge of a channel, its barriers counted from H₂ in the gas were on average 0.33 eV too low (21%), and its energies to free an H atom 0.48 eV too high (18%). Some of the measured barriers count from H₂ dissolved in the oxide, which could move that first error by 0.1 eV (6%) either way. Those are all in Si, SiGe, SiC or SiO₂, and no other material's, passivant's or step's energy was checked. r²SCAN's anharmonic X–H stretches were on average 2.6% from 12 measured ones, some of them on free surfaces. That failed our check, as it did no better between like cases than predicting no change. Against 10 measured levels of dangling bonds at Si and SiC under SiO₂, HSE06 was 0.58 eV off on average (28% of the gap). That failed our check, as it did no better between like cases than predicting no change. On Si its +1/0 levels were on average 0.31 eV too low (28%), and its 0/−1 levels 0.13 eV too high (12%). On SiC those of a C adatom over a second-layer C, which may not be the measured centre, were 2.01 eV too high (62%). On the hollow site, which was tried afterwards, its +1/0 level was 0.43 eV too low (13%), and its 0/−1 level 0.92 eV too high (28%). Against 46 measured levels of main-group defects in bulk crystals, placed in the middle of such stacks' channels, HSE06 gave a value for 43, and was 0.13 eV off on average (7% of the gap). That missed our marks, but beat predicting no change between like cases. Against 24 measured levels of transition metals placed likewise, HSE06 was 0.18 eV off on average (13% of the gap). That passed our check. Against 9 measured levels in insulators, which are less surely assigned, HSE06 gave a value for 7, and was 0.54 eV off on average (8% of the insulator's calculated gap), mostly too low. That missed our marks, but beat predicting no change between like cases. Against 36 measured valence offsets at insulators, HSE06 was 0.73 eV off on average (36% of their size), mostly too low. That missed our marks, but beat predicting no change between like cases. HSE06's isotropic hyperfine couplings were a median of 22% from 9 measured ones. That missed our marks, but beat predicting no change between like cases. This stack's HSE06 barrier for holes from Al₀.₂₅Ga₀.₇₅N into amorphous Si₃N₄, at its (0001) face, is 0.83 eV (19% of the latter layer's calculated gap) under one laboratory's measurement. This stack's HSE06 barrier for electrons from Al₀.₂₅Ga₀.₇₅N into amorphous Si₃N₄, at its (0001) face, is 0.70 eV (94%) over one laboratory's measurement. At the nitride's K centre (a dangling bond on Si with three N behind it), HSE06 had the neutral's spin on that Si, as measured, at 6 of 6 sites, and the measured negative U at 2 of 6 sites (with no value at 1). The mean of its two levels was 1.22 eV too low (27% of the gap). This is no independent check. A 4×4 k-mesh moved r²SCAN's formation energies of seven defects by up to 0.03 eV (about 1%) in a stack on Si that is 12 Å wide, and a Si vacancy's by 0.18 eV (about 5%) in one of 11 Å. The search for forms had one round unless the method says two, and it can miss a lower one, above all in a glass. After one round, a harder search put some charge over 0.1 eV lower in r²SCAN in 18 of 70 random defects, by 0.55 eV on average (19% of those formation energies) and up to 1.3. After two, a third round did so in 8 of 50 others, by 0.47 eV on average (23% of those formation energies) and up to 1.0. A state with fewer than two unpaired electrons had our DFT code's light search for lower electronic states, and its standard one lowered none of 180 such states. In 139 defects, VASP's r²SCAN levels on the same structures differed by 0.02 eV on average (0.8% of the first layer's HSE06 gap). In 73 cases drawn at random, a wider search from another seed found a passivated form over 0.1 eV lower in r²SCAN for 21, by up to 3.44 eV (74% of its binding energy). In 69 cases, VASP's r²SCAN binding energy on the same structures differed by 0.03 eV on average (0.5%).", "notes": ["In HSE06's charge +2 the passivant is beyond a covalent bond's length from every atom of the stack.", "The lone interstitial: In HSE06's charge +1 it brings the new bonds N5–Al50 and N65–H293. In HSE06's charge −1 it brings the new bonds Al50–H293, Al51–H293 and Al56–H293.", "In HSE06 the valence band of amorphous Si₃N₄ reaches into the gap of Al₀.₂₅Ga₀.₇₅N, to 0.40 eV, so a level or a Fermi level under that lies in that band.", "Bare: In charge −1 the atoms ended in different forms in HSE06 and r²SCAN, so part of their difference is one of structure.", "With the passivant: At a level outside the gap of Al₀.₂₅Ga₀.₇₅N, one of the two charges would in time give its carrier to those bands. It stays at the defect here, since this thin cell's gap is wider or its own atoms hold it."], "conventions": "Edges, levels and orbitals count from each functional's own valence edge of Al₀.₂₅Ga₀.₇₅N, where that layer comes nearest to the bare defect, though a lone interstitial inside that layer counts from the edge at its own place. A built-in field makes that edge vary with depth, which moves any energy that changes the charge. A binding energy is what it takes to remove the passivant, and a reaction energy is negative where passivation gives energy off. An energy at an edge or at mid-gap has the Fermi level there in Al₀.₂₅Ga₀.₇₅N, and each defect in its lowest held charge. Atoms keep their numbers in the clean stack, added ones follow those, and z runs across the layers. Each near atom is at its periodic image nearest the defect, so a bond may cross the cell's edge. An IAO charge is an atom's charge in our DFT code's intrinsic atomic orbitals.", "band_edges_eV": {"HSE06": {"Al₀.₂₅Ga₀.₇₅N": {"valence": 0.0, "conduction": 3.72}, "amorphous Si₃N₄": {"valence": 0.4, "conduction": 4.84}}, "HISS": {"Al₀.₂₅Ga₀.₇₅N": {"valence": 0.0, "conduction": 4.6}, "amorphous Si₃N₄": {"valence": 0.35, "conduction": 5.63}}, "TASK": {"Al₀.₂₅Ga₀.₇₅N": {"valence": 0.0, "conduction": 3.68}, "amorphous Si₃N₄": {"valence": 0.46, "conduction": 4.97}}, "r²SCAN": {"Al₀.₂₅Ga₀.₇₅N": {"valence": 0.0, "conduction": 2.9}, "amorphous Si₃N₄": {"valence": 0.49, "conduction": 4.05}}, "G₀W₀ from HSE06, in the bulk crystal, on HSE06's scale, with no like correction to the defect's levels": {"known_error": "G₀W₀'s edges aren't shown to be better than the hybrids'. It has no vertex terms or vibrations, its gap of Si is 1.41 eV, or 26% over the 1.12 measured at room temperature, and a start from r²SCAN made seven crystals' gaps 6 to 15% narrower.", "Al₀.₂₅Ga₀.₇₅N": {"valence": -0.83, "conduction": 3.66}}}, "binding_energy_eV": {"against a free H atom": {"with both in charge +1": {"HSE06": 1.43, "HISS": 1.5, "r²SCAN": 1.61}, "with both in charge 0": {"HSE06": 2.76, "HISS": 2.9, "r²SCAN": 2.83}, "with both in charge −1": {"HSE06": 2.28, "HISS": 2.27, "r²SCAN": 2.47}, "at the valence edge": {"HSE06": 3.96, "HISS": 4.51, "r²SCAN": 3.51}, "at mid-gap": {"HSE06": 2.1, "HISS": 2.21, "r²SCAN": 2.06}, "at the conduction edge": {"HSE06": 2.62, "HISS": 2.32, "r²SCAN": 2.83}}, "against interstitial H, as found at one place 5.8 Å into the Al₀.₂₅Ga₀.₇₅N": {"at the valence edge, where HSE06 gives that the charge +1": {"HSE06": -0.07, "r²SCAN": 0.07}, "at mid-gap, where HSE06 gives that the charge +1": {"HSE06": -0.07, "r²SCAN": 0.07}, "at the conduction edge, where HSE06 gives that the charge −1": {"HSE06": 1.39, "r²SCAN": 1.77}}}, "reaction_energy_at_mid-gap_eV": {"exchanging atoms with H₂ molecules": {"HSE06": 0.16, "HISS": 0.05, "r²SCAN": 0.27}}, "effect on the gap of Al₀.₂₅Ga₀.₇₅N": {"bare, it has a deep level in the gap; with the passivant, it has a deep level in the gap": ["HSE06", "HISS", "TASK", "r²SCAN"]}, "lowest_held_charges_as_the_Fermi_level_rises_through_that_gap": {"bare": {"HSE06": ["+1", "0", "−1"], "HISS": ["+1", "0", "−1"], "TASK": ["+1", "0", "−1"], "r²SCAN": ["+1", "0"]}, "passivated": {"HSE06": ["+2", "0"], "HISS": ["+2", "0"], "TASK": ["+2", "0"], "r²SCAN": ["+2", "0"]}}, "charge_transition_levels_eV": {"bare": {"+1/0": {"HSE06": 3.38, "HISS": 3.92, "TASK": 2.98, "r²SCAN": 2.73}, "0/−1": {"HSE06": 3.58, "HISS": 4.01, "TASK": 3.37, "r²SCAN": 3.06}}, "passivated": {"+2/+1, which are never the lowest together in HSE06": {"HSE06": 2.53, "HISS": 3.02, "TASK": 2.13, "r²SCAN": 1.9}, "+2/0": {"HSE06": 2.29, "HISS": 2.76, "TASK": 1.86, "r²SCAN": 1.71}, "+1/0, which are never the lowest together in HSE06": {"HSE06": 2.05, "HISS": 2.51, "TASK": 1.59, "r²SCAN": 1.51}, "0/−1": {"HSE06": 4.06, "HISS": 4.65, "TASK": 3.76, "r²SCAN": 3.42}}}, "agreement_of_the_functionals": {"spread_of_the_binding_energy_at_mid-gap": "0.15 eV, or 7% of HSE06's binding energy", "all_give_the_reaction_with_the_elements_one_sign": true}, "bare_at_mid-gap_in_HSE06": [{"charge": "+1", "net_spin_moment_mu_B": 0, "atoms": [{"atom": "Al88", "bonds_angstrom": {"N62": 1.845, "N103": 1.855, "N70": 1.857}, "bond_angles_degrees": [111.4, 113.6, 114.6], "iao_charge": 0.98, "iao_charge_in_the_clean_stack": 1.08}, {"atom": "Al81", "bonds_angstrom": {"N96": 1.854, "N65": 1.857, "N66": 1.858}, "bond_angles_degrees": [111.9, 112.6, 115.7], "iao_charge": 0.98, "iao_charge_in_the_clean_stack": 1.08}, {"atom": "Ga48", "bonds_angstrom": {"N36": 1.939, "N44": 1.949, "N43": 1.955}, "bond_angles_degrees": [105.1, 108.6, 109.5], "iao_charge": 0.6, "iao_charge_in_the_clean_stack": 0.84}, {"atom": "Ga89", "bonds_angstrom": {"N75": 1.928, "N104": 1.936, "N73": 1.938}, "bond_angles_degrees": [108.2, 108.3, 110.9], "iao_charge": 0.65, "iao_charge_in_the_clean_stack": 0.85}], "distances_across_the_defect_angstrom": {"Ga48–Ga89": 3.04, "Al81–Ga48": 3.16, "Al88–Ga48": 3.22, "Al81–Ga89": 3.32, "Al88–Ga89": 3.32, "Al88–Al81": 3.47}, "largest_move_of_a_host_atom_angstrom": {"within 5 Å": 0.16, "beyond": 0.06}, "localised_orbitals": [{"eV": 3.86, "spin": "both", "filling": 0.0, "share_on_the_near_atoms": 0.71, "largest_shares": {"Ga89": 0.2, "Ga48": 0.14, "N104": 0.06, "Al88": 0.05}}, {"eV": 4.04, "spin": "both", "filling": 0.0, "share_on_the_near_atoms": 0.51, "largest_shares": {"Al88": 0.14, "Ga48": 0.07, "Ga89": 0.06, "Al81": 0.04}}, {"eV": 4.13, "spin": "both", "filling": 0.0, "share_on_the_near_atoms": 0.66, "largest_shares": {"Al81": 0.16, "Ga48": 0.1, "Al88": 0.08, "Ga89": 0.07}}], "included_correction_for_periodic_images_eV": 0.11}], "passivated_in_HSE06": [{"charge": "+2", "net_spin_moment_mu_B": 0, "atoms": [{"atom": "H293", "bonds_angstrom": {}, "iao_charge": -0.21}], "largest_move_of_a_host_atom_angstrom": {"within 5 Å": 0.31, "beyond": 0.05}, "localised_orbitals": [{"eV": 3.48, "spin": "both", "filling": 0.0, "share_on_the_near_atoms": 0.68, "largest_shares": {"Ga89": 0.18, "H293": 0.17, "N104": 0.07, "Ga48": 0.06}}], "included_correction_for_periodic_images_eV": 0.44, "near_atoms_angstrom": {"H293": [-0.68, 0.65, -0.63], "Al88": [-1.24, -1.27, 0.07], "Al81": [1.26, 1.3, 0.03], "N62": [0.1, -2.31, -0.6], "N65": [2.32, -0.02, -0.68], "N96": [1.03, 1.24, 1.85], "N103": [-1.18, -1.05, 1.9], "Ga78": [1.9, -1.81, 0.02], "Ga108": [-0.73, 0.75, 2.52], "Ga48": [-0.72, 0.77, -2.74], "Ga89": [-2.27, 2.23, 0.11], "N93": [1.92, -1.84, 1.97], "N70": [-2.92, -1.54, -0.62], "N66": [1.48, 3.02, -0.62], "Ga47": [0.13, -2.34, -2.57], "N104": [-2.07, 2.06, 1.96], "N36": [1.05, 1.27, -3.12]}}, {"charge": "+1", "net_spin_moment_mu_B": 1, "atoms": [{"atom": "H293", "bonds_angstrom": {"Al88": 1.769, "Al81": 1.796}, "bond_angles_degrees": [146.1], "iao_charge": -0.22}], "new_bonds_angstrom": {"Al81–H293": 1.8, "Al88–H293": 1.77}, "largest_move_of_a_host_atom_angstrom": {"within 5 Å": 0.21, "beyond": 0.11}, "hirshfeld_spins": {"Ga89": 0.23, "Ga48": 0.2, "H293": 0.07, "N44": 0.07}, "hyperfine_couplings_MHz": [{"atom": "Ga89", "isotope": "Ga-69", "isotropic": 755.7, "principal_values": [694.4, 697.0, 875.6]}, {"atom": "Ga48", "isotope": "Ga-69", "isotropic": 642.7, "principal_values": [590.1, 591.4, 746.7]}, {"atom": "H293", "isotope": "H-1", "isotropic": 147.3, "principal_values": [138.7, 142.9, 160.4]}, {"atom": "N44", "isotope": "N-14", "isotropic": 22.9, "principal_values": [19.1, 19.2, 30.4]}], "localised_orbitals": [{"eV": 1.46, "spin": "up", "filling": 1.0, "share_on_the_near_atoms": 0.67, "largest_shares": {"Ga89": 0.2, "Ga48": 0.17, "H293": 0.16, "N44": 0.07}}, {"eV": 3.02, "spin": "down", "filling": 0.0, "share_on_the_near_atoms": 0.67, "largest_shares": {"Ga89": 0.2, "Ga48": 0.18, "H293": 0.15, "N44": 0.06}}], "included_correction_for_periodic_images_eV": 0.11}, {"charge": "0", "net_spin_moment_mu_B": 0, "atoms": [{"atom": "H293", "bonds_angstrom": {"Al88": 1.668, "Al81": 1.688}, "bond_angles_degrees": [174.4], "iao_charge": -0.27}], "new_bonds_angstrom": {"Ga48–Ga89": 2.71, "Al81–H293": 1.69, "Al88–H293": 1.67}, "largest_move_of_a_host_atom_angstrom": {"within 5 Å": 0.23, "beyond": 0.09}, "localised_orbitals": [{"eV": 1.25, "spin": "both", "filling": 1.0, "share_on_the_near_atoms": 0.64, "largest_shares": {"Ga89": 0.19, "Ga48": 0.18, "H293": 0.12, "N44": 0.07}}], "included_correction_for_periodic_images_eV": 0.0}, {"charge": "−1", "net_spin_moment_mu_B": 1, "atoms": [{"atom": "H293", "bonds_angstrom": {"Al88": 1.621, "Al81": 1.634}, "bond_angles_degrees": [154.0], "iao_charge": -0.27}], "new_bonds_angstrom": {"Al81–H293": 1.63, "Al88–H293": 1.62}, "largest_move_of_a_host_atom_angstrom": {"within 5 Å": 0.17, "beyond": 0.05}, "hirshfeld_spins": {"Ga89": 0.17, "Ga48": 0.17, "Al88": 0.09, "N36": 0.07}, "hyperfine_couplings_MHz": [{"atom": "Ga48", "isotope": "Ga-69", "isotropic": 1500.1, "principal_values": [1457.0, 1466.5, 1576.7]}, {"atom": "Ga89", "isotope": "Ga-69", "isotropic": 1299.4, "principal_values": [1254.6, 1265.1, 1378.6]}, {"atom": "Al88", "isotope": "Al-27", "isotropic": 55.1, "principal_values": [48.9, 49.5, 66.8]}, {"atom": "Al81", "isotope": "Al-27", "isotropic": 46.7, "principal_values": [41.6, 42.3, 56.1]}], "localised_orbitals": [{"eV": 1.32, "spin": "up", "filling": 1.0, "share_on_the_near_atoms": 0.61, "largest_shares": {"H293": 0.16, "Ga89": 0.15, "Ga48": 0.14, "N44": 0.05}}, {"eV": 1.59, "spin": "down", "filling": 1.0, "share_on_the_near_atoms": 0.64, "largest_shares": {"Ga89": 0.17, "Ga48": 0.17, "H293": 0.14, "N44": 0.05}}, {"eV": 3.44, "spin": "up", "filling": 1.0, "share_on_the_near_atoms": 0.62, "largest_shares": {"Ga48": 0.17, "Ga89": 0.17, "N36": 0.07, "Al88": 0.07}}], "included_correction_for_periodic_images_eV": 0.1}], "hydrogen's_vibrations_in_r²SCAN": {"charge": "+2", "harmonic_modes_of_its_H_with_all_other_atoms_held_per_cm": [691, 735, 745], "their_zero_point_energy_eV": {"H": 0.135, "D": 0.095}}, "higher_forms_with_the_passivant": {"charge +2": {"r²SCAN": [{"eV_higher": 0.44, "net_spin_moment_mu_B": 0, "new_bonds_angstrom": {"N5–Al50": 1.92, "N65–H293": 1.01}, "broken_bonds_angstrom": {"Al50–N65": 2.97}}, {"eV_higher": 1.33, "net_spin_moment_mu_B": 0, "new_bonds_angstrom": {"N96–H293": 1.02, "Ga110–H293": 1.9}, "broken_bonds_angstrom": {"N96–Ga110": 2.78}}, {"eV_higher": 1.43, "net_spin_moment_mu_B": 0, "new_bonds_angstrom": {"N5–Al50": 2.2, "N36–H293": 1.04, "Al50–H293": 1.89}, "broken_bonds_angstrom": {"Ga21–N36": 2.51}}, {"eV_higher": 1.47, "net_spin_moment_mu_B": 0, "new_bonds_angstrom": {"N103–H293": 1.01, "Ga115–H293": 1.87}, "broken_bonds_angstrom": {"N103–Ga115": 2.76}}, {"eV_higher": 1.58, "net_spin_moment_mu_B": 0, "new_bonds_angstrom": {"N62–H293": 1.04}, "broken_bonds_angstrom": {"N62–Ga76": 2.35}}]}, "charge +1": {"HSE06": [{"eV_higher": 0.16, "net_spin_moment_mu_B": 1, "new_bonds_angstrom": {"Al88–H293": 1.8, "Ga89–H293": 1.76}}], "r²SCAN": [{"eV_higher": 0.16, "net_spin_moment_mu_B": 1, "new_bonds_angstrom": {"Al88–H293": 1.8, "Ga89–H293": 1.75}}, {"eV_higher": 1.73, "net_spin_moment_mu_B": 1, "new_bonds_angstrom": {"N62–H293": 1.01, "Al88–Ga89": 2.57}, "broken_bonds_angstrom": {"N62–Al88": 2.85}}, {"eV_higher": 1.94, "net_spin_moment_mu_B": 1, "new_bonds_angstrom": {"N103–H293": 1.01, "Ga108–H293": 1.87}, "broken_bonds_angstrom": {"N103–Ga108": 2.66}}]}, "charge 0": {"r²SCAN": [{"eV_higher": 0.41, "net_spin_moment_mu_B": 0, "new_bonds_angstrom": {"Ga48–Al81": 2.77, "Al88–H293": 1.69, "Ga89–H293": 1.65}}, {"eV_higher": 0.68, "net_spin_moment_mu_B": 0, "new_bonds_angstrom": {"Ga48–H293": 1.64, "Al81–H293": 1.76}}, {"eV_higher": 1.64, "net_spin_moment_mu_B": 0, "new_bonds_angstrom": {"N75–H293": 1.01, "Al88–Ga89": 2.41}, "broken_bonds_angstrom": {"N75–Ga89": 3.04}}, {"eV_higher": 2.34, "net_spin_moment_mu_B": 0, "new_bonds_angstrom": {"Ga48–Al88": 2.8, "N62–H293": 1.01, "Al88–Ga89": 2.43}, "broken_bonds_angstrom": {"N62–Al88": 2.95}}, {"eV_higher": 2.44, "net_spin_moment_mu_B": 0, "new_bonds_angstrom": {"N43–H293": 1.02, "Ga48–Al81": 2.55, "Al88–Ga89": 2.77}, "broken_bonds_angstrom": {"N43–Ga48": 2.86}}, {"eV_higher": 2.61, "net_spin_moment_mu_B": 0, "new_bonds_angstrom": {"Ga48–Al81": 2.38, "N96–H293": 1.01}, "broken_bonds_angstrom": {"Al81–N96": 2.86}}]}, "charge −1": {"r²SCAN": [{"eV_higher": 0.35, "net_spin_moment_mu_B": 1, "new_bonds_angstrom": {"Ga48–Al81": 2.71, "Al88–H293": 1.64, "Ga89–H293": 1.68}}, {"eV_higher": 0.44, "net_spin_moment_mu_B": 1, "new_bonds_angstrom": {"Ga48–Al88": 2.74, "Al81–H293": 1.63, "Ga89–H293": 1.67}}]}}, "run_times": ["r²SCAN relaxation in our DFT code, 58 runs (291 to 293 atoms): 58 to 1,235 s each on 16 vCPUs (AMD EPYC, Intel Xeon, Intel Xeon Platinum 8259CL).", "search of the defect's forms with the learned potential PET-MAD, 6 runs (291 to 293 atoms): 229 to 618 s each on 16 vCPUs (AMD EPYC, Intel Xeon).", "r²SCAN single point with a search for lower states in our DFT code, 7 runs (291 to 293 atoms): 136 to 864 s each on 16 vCPUs (AMD EPYC, Intel Xeon).", "r²SCAN rough single points on the proposed forms in our DFT code, 18 runs (291 to 293 atoms): 47 to 228 s each on 16 vCPUs (AMD EPYC, AMD EPYC 9755, Intel Xeon, Intel Xeon 6975P-C).", "relaxations with a learned potential, and not DFT, 21 runs (291 to 293 atoms): 5 to 23 s each on one shared H100.", "HSE06 relaxation in our DFT code, 4 runs (291 to 292 atoms): 340 to 503 s each on 16 vCPUs (AMD EPYC, Intel Xeon).", "HSE06 single point with a search for lower states in our DFT code, 4 runs (292 to 293 atoms): 33 to 58 s each on one H200.", "HSE06 relaxation in our DFT code, 2 runs (291 atoms): 379 to 1,050 s each on 32 vCPUs (AMD EPYC).", "HSE06 single point with a search for lower states in our DFT code, 3 runs (291 atoms): 728 to 1,666 s each on 32 vCPUs (AMD EPYC, AMD EPYC 9755, Intel Xeon).", "HISS single point with a search for lower states in our DFT code, 3 runs (291 atoms): 845 to 1,072 s each on 32 vCPUs (AMD EPYC, AMD EPYC 9755).", "HISS single point with a search for lower states in our DFT code (292 atoms): 59 s on one H200.", "TASK single point with a search for lower states in our DFT code, 4 runs (291 to 292 atoms): 134 to 499 s each on 16 vCPUs (AMD EPYC, AMD EPYC 9755, Intel Xeon).", "r²SCAN relaxation in our DFT code, 30 runs (292 atoms): 12 to 31 s each on one H100.", "r²SCAN single point with a search for lower states in our DFT code, 4 runs (292 atoms): 13 to 24 s each on one H100.", "HSE06 relaxation in our DFT code, 6 runs (292 atoms): 17 to 29 s each on one H100.", "HSE06 single point with a search for lower states in our DFT code, 4 runs (292 atoms): 36 to 44 s each on one H100.", "HISS single point with a search for lower states in our DFT code, 4 runs (292 atoms): 51 to 77 s each on one H100.", "TASK single point with a search for lower states in our DFT code, 4 runs (292 atoms): 13 to 18 s each on one H100.", "r²SCAN displacements of hydrogen in our DFT code (292 atoms): 312 s on 16 vCPUs (AMD EPYC 9755).", "HSE06 relaxation in our DFT code, 5 runs (293 atoms): 14 to 27 s each on one H200."]}